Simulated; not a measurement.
{"formula": "MgF2", "space_group": "P4_2/mnm", "property": "the elastic constants, and the bulk, shear and Young's moduli, in a hybrid", "method": {"name": "small strains in a hybrid, starting from the crystal as relaxed in PBE0", "program": "dft", "run_in": "PBE0", "as_run": ["The DFT code strained the relaxed crystal in PBE0. Its stresses are corrected for a coarse k-mesh by runs of r²SCAN."], "in_general": "The crystal is strained slightly along each independent direction, in the hybrid that relaxed it and its own magnetic order. Each cell's atoms are relaxed on a coarse k-mesh, and r²SCAN's change of stress on a fine one corrects for that, except in a magnetic or correlated insulator, or where a strain nearly closes r²SCAN's gap. The moduli are Hill's means at 0 K. The DFT code relaxes the crystal and each strained cell's atoms, and gives the stresses. Our own scripts combine them and fit the constants."}, "notes": ["The DFT code strained the relaxed crystal in PBE0. Its stresses are corrected for a coarse k-mesh by runs of r²SCAN."], "structure": {"cell": {"a": 4.639, "c": 3.056}, "sites": [["Mg", "2a", 0, 0, 0], ["F", "4f", 0.3034, 0.3034, 0]], "relaxed_in": "PBE0", "starting_structure": "a measured one from the Crystallography Open Database"}, "values": {"bulk_modulus_in_GPa": 101, "shear_modulus_in_GPa": 54, "Young's_modulus_in_GPa": 138}, "notes_on_the_results": {"notes": ["Elastic constants in GPa (atoms relaxed under strains of about 1%, x along a and y in the plane of a and b): C₁₁ = 139, C₁₂ = 88.0, C₁₃ = 62.9, C₃₃ = 204, C₄₄ = 55.3, C₆₆ = 95.6.", "A polycrystal, by Hill's mean: bulk modulus 101 GPa, shear modulus 54.1 GPa, Young's modulus 138 GPa, Poisson's ratio 0.27.", "Held at the hybrid's lattice and not its own, and with its atoms relaxed, r²SCAN gives a bulk modulus of 100 GPa and a shear modulus of 54.4 GPa."]}, "run_times": {"this_calculation": ["r²SCAN relaxation in a fixed cell for the elastic constants, 5 runs (6 atoms, 300 k-points): from 7 s (3 steps) to 16 s (5 steps) on 4 vCPUs (AMD EPYC), summing to 49 s.", "PBE0 relaxation in a fixed cell for the elastic constants, 4 runs (6 atoms, 54 k-points, 3 steps): 13 to 50 s each on 16 vCPUs (AMD EPYC), summing to 1.9 min.", "r²SCAN single point for the elastic constants, 8 runs (6 atoms): from 1 s (54 k-points) to 3 s (300 k-points) on 4 vCPUs (AMD EPYC), summing to 14 s.", "Together these used 35 vCPU-minutes."]}}